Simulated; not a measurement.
{"formula": "WMoS4", "space_group": "Amm2", "property": "effective masses", "method": {"name": "r²SCAN+rVV10 without spin–orbit coupling or phonons, as the bare bands' conductivity masses, averaged over each edge's carriers at 300 K", "program": "The DFT code and BoltzTraP2 26.3.1", "known_error": "In our tests against HSE06 with spin–orbit coupling, r²SCAN's mean masses were 8% off for the electrons of 12 semiconductors and 13% off for the holes of nine, which were mostly too light."}, "notes": ["The layers lie in the ac plane.", "A carrier's mass is the harmonic mean over directions.", "The distance to the next band is the least at one k-point, among the states within 0.1 eV of the edge.", "Spin–orbit coupling on its heavy atoms can change the masses markedly.", "Coordinates of k are in the reciprocal axes of the conventional cell.", "The remaining notes are on the crystal's structure and ground state.", "The gap in r²SCAN+rVV10 is typically 20 to 30% too narrow, by our tests."], "caution": "The crystal's structure or ground state is in some doubt; see the notes after the results.", "values": {"electron_mass_mₑ": 0.69, "electron_masses_by_direction_mₑ": {"along c": 0.57, "along a": 0.61, "along b": 1.0}, "electron_mass_within_layers_mₑ": 0.59, "electron_density_of_states_mass_mₑ": 1.7, "effective_density_of_conduction_states_at_300_K_per_cm3": 5.4e+19, "conduction_bottom_at": "near k = (0.33, 0, 0)", "distance_to_the_next_conduction_band_eV": 0.16, "hole_mass_mₑ": 0.77, "hole_masses_by_direction_mₑ": {"along a": 0.68, "along b": 0.78, "along c": 0.88}, "hole_mass_within_layers_mₑ": 0.76, "hole_density_of_states_mass_mₑ": 0.77, "effective_density_of_valence_states_at_300_K_per_cm3": 1.7e+19, "valence_top_at": "zone-boundary point k = (0, 1, 0)", "distance_to_the_next_valence_band_eV": 1.37}, "structure": {"cell": {"a": 3.179, "b": 12.642, "c": 5.488}, "sites": [["W", "2a", 0, 0, 0], ["Mo", "2b", 0.5, 0, 0.4978], ["S", "4d", 0, 0.1233, 0.3319], ["S", "4e", 0.5, 0.1231, 0.8329]], "relaxed_in": "r²SCAN+rVV10", "starting_structure": "a calculated one from the Open Quantum Materials Database"}, "ground_state": {"method": "r²SCAN+rVV10", "program": "dft", "energy_above_hull_meV_per_atom": 3, "magnetic_order": "none"}, "notes_on_the_results": {"notes": ["The remaining notes are on the crystal's structure and ground state.", "The crystal's relaxation moved far from the starting structure."]}, "run_times": {"this_property": ["r²SCAN+rVV10 single point with band energies, 3 runs (6 atoms, 105 k-points): from 7 s (bands at 92 k-points) to 9 s (bands at 31 k-points) on 4 vCPUs (AMD EPYC), summing to 23 s.", "r²SCAN+rVV10 single point with band energies, 4 runs (6 atoms, 105 k-points): from 6 s (bands at 248 k-points) to 9 s (bands at 320 k-points) on 16 vCPUs (AMD EPYC), summing to 29 s.", "BoltzTraP2, band interpolation and Boltzmann transport (6 atoms, 3 bands, 618 irreducible k-points): 29 s on 4 vCPUs (Intel Xeon).", "Together these used 11 vCPU-minutes."]}}